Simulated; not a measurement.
{"formula": "CuGeAsS", "space_group": "R3m", "property": "point defect", "of": {"defect": "S on As's site"}, "method": {"name": "r²SCAN supercell at one k-point, searched from several starting structures in PBEsol, corrected for its size, and set against HSE06's band edges", "program": "VASP 6.6.1, with our DFT code for the band edges and the permittivity, and pydefect 0.10.1 for the correction", "known_error": "This sort of defect wasn't checked systematically, but donors' levels deeper than 0.1 eV were 0.4 eV from measured ones on average, and anion vacancies' 0.6 eV; formation energies were 0.5 eV off for Schottky and Frenkel pairs, nearly all in halides, and a like calculation of neutral oxygen vacancies was 0.8 eV off; those tests had no host whose gap r²SCAN closes."}, "notes": ["Charges from +1 to −1 were calculated, in a supercell of 48 atoms whose images lie 10.2 Å apart. There, at one mean-value k-point, away from Γ, VASP relaxed ten defect structures with PBEsol, and then, with r²SCAN, the best at each charge that the defect held. A relaxation stops, often at its first step in the second functional, once it is predicted to gain under 4 meV more in the first or 8 meV in the second, and that gain is counted. One that runs out of steps may have up to 50 meV left. The size correction (after Kumagai and Oba) uses a static permittivity of 11.7 to 11.8 by axis, from our DFT code's perturbation theory with r²SCAN. That functional gives this crystal next to no gap, so the permittivity is a rough one, from a coarse k-mesh that avoids the points of high symmetry, and with the response to a field in HSE06.", "Only the nearest neighbours are listed, so longer bonds may be left out.", "The remaining notes are on the crystal's structure and ground state.", "r²SCAN puts Cu's and Ag's filled d levels too high, so such a compound's gap is typically 0.6 to 1.1 eV too narrow, and can close."], "caution": "Some of these results are doubtful; see the notes after them.", "values": {"host_band_gap_eV": 0.39, "stable_charges": [1, 0], "further_charges_may_be_stable": true, "transition_levels": [{"charges": "+1/0", "above_valence_band_eV": null, "below_conduction_band_eV": null}], "formation_energy_with_fermi_level_at_valence_band_top_eV": {"+1": 0.91, "0": null, "-1": 2.04}, "formation_energy_with_fermi_level_in_mid_gap_eV": 1.11, "growth_for_these_energies": {"favours_the_defect": "most", "chemical_potentials_from_elements_at_0_K_eV": {"S": -0.65, "As": -0.12}, "in_equilibrium_with": ["solid GeAs from the Materials Project", "solid Cu₅Ge₂S₇ (structure by analogy)"]}, "opposite_growth": {"chemical_potentials_from_elements_at_0_K_eV": {"S": -0.86, "As": 0.0}, "in_equilibrium_with": ["elemental As", "elemental Cu", "solid CuGe₂As₃ from Alexandria"], "adds_to_formation_energy_eV": 0.33}}, "structure": {"cell": {"a": 3.843, "c": 18.811}, "sites": [["Cu", "3a", 0, 0, 0], ["Ge", "3a", 0, 0, 0.4823], ["As", "3a", 0, 0, 0.8728], ["S", "3a", 0, 0, 0.3642]], "relaxed_in": "r²SCAN", "starting_structure": "a calculated one from the Alexandria database"}, "ground_state": {"method": "r²SCAN", "program": "our DFT code", "energy_above_hull_meV_per_atom": 0, "magnetic_order": "none"}, "notes_on_the_results": {"notes": ["Aligned by the mean electrostatic potential, HSE06's valence-band top lies 0.51 eV below r²SCAN's, and its conduction-band bottom 0.10 eV below r²SCAN's, whose bands overlap by 0.02 eV with the supercell's settings. Since its bands meet or nearly do, r²SCAN's edges needn't be the same states as HSE06's, so whatever rests on them is rough. Unless it is said below, a deep level stays put while those edges move, so its depth changes by that edge's shift.", "The level (+1/0) isn't settled: at a charge of 0, not every starting structure settled in the search for a distortion that traps its electron. It isn't known whether the defect can turn negative.", "At a charge of +1, it has 1 Cu at 2.41 Å and 3 Ge at 2.45 Å, where As had 1 Cu at 2.39 Å and 3 Ge at 2.47 Å.", "At a charge of −1 it or the atoms near it can rearrange, but the best such structure that was found misses being stable by 0.37 eV where it comes nearest: it has 1 Cu at 2.34 Å and 2 Ge at 2.34 Å, where As had 1 Cu at 2.39 Å and 3 Ge at 2.47 Å (of which 1 Ge is now 2.96 Å away), and lies 0.6 Å off the site.", "These further numbers aren't settled. By r²SCAN's own states, at +1, 0 and −1, (+1/0) lies 0.12 eV inside the conduction band.", "These numbers aren't settled, and are only for information. With the Fermi level at the valence-band top, the formation energy came out at 1.28 eV or less at a charge of 0. A bound isn't a run's energy, but that of the next charge with a weakly bound carrier added."]}, "run_times": {"this_property": ["Our DFT code, r²SCAN single point, 2 runs (4 atoms): 3 s (108 k-points) and 12 s (2,916 k-points) on 4 vCPUs (AMD EPYC).", "Our DFT code, HSE06 single point with band energies, 3 runs (4 atoms, 196 k-points): from 29 s to 47 s (both of those: bands at 3 k-points) on 16 vCPUs (AMD EPYC), summing to 1.9 min.", "Our DFT code, HSE06 single point (4 atoms, 196 k-points): 29 s on 16 vCPUs (AMD EPYC).", "Our DFT code, r²SCAN single point with band energies (4 atoms, 256 k-points, bands at 4 k-points): 7 s on 4 vCPUs (AMD EPYC).", "Our DFT code, r²SCAN DFPT permittivity and Born charges with their ground state, stopped by an error (4 atoms, 108 k-points): 5 s on 16 vCPUs (AMD EPYC).", "Our DFT code, HSE06 DFPT permittivity and Born charges with their ground state (4 atoms, 108 k-points): 8.4 min on 16 vCPUs (AMD EPYC).", "Our DFT code, r²SCAN DFPT Γ-point phonons with their ground state (4 atoms, 108 k-points): 3.8 min on 4 vCPUs (AMD EPYC).", "pydefect, finite-size charge corrections, 9 runs: 1 to 2 s each on 4 vCPUs (AMD EPYC), summing to 14 s.", "Its runs, timed or not, include those on the perfect crystal, and any on an element, but not those behind its hull of competing phases."]}}